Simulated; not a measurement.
{"formula": "C18H17BrOTi", "space_group": "P-1", "property": "electric field gradients and quadrupole couplings", "method": {"name": "r²SCAN+rVV10", "program": "dft", "known_error": "In our tests on 74 crystals, 83 quadrupole couplings of various elements lay typically 10% from the measured ones, and within 25% four times in five, though small ones can be far off."}, "notes": ["The gradients are for atoms at rest. Vzz is the tensor's principal value of largest size. A coupling is the size of eQVzz/h, for the isotope's tabulated quadrupole moment Q (Stone, IAEA, INDC(NDS)-0833, 2021). A site's number counts its element's sites in the structure's order.", "Our tests had no ²H. Where water or a CH₃, NH₃ or NH₄ group turns, a measured coupling is an average, and can be far smaller.", "The remaining notes are on the crystal's structure and ground state.", "In a crystal of molecules, the gap in r²SCAN+rVV10 was typically 35 to 45% narrower than by G₀W₀ in our tests."], "structure": {"cell": {"a": 7.611, "b": 9.703, "c": 10.986, "alpha": 80.65, "beta": 68.13, "gamma": 89.34}, "sites": [["Ti", "2i", 0.0864, 0.2146, 0.1533], ["H", "2i", -0.0272, 0.6107, 0.3425], ["H", "2i", 0.0202, 0.3276, 0.8938], ["H", "2i", 0.1681, 0.0599, 0.7354], ["H", "2i", 0.1875, 0.8906, 0.5644], ["H", "2i", 0.1699, 0.1755, 0.41], ["H", "2i", 0.1418, 0.7756, 0.4161], ["H", "2i", 0.1911, 0.5127, 0.9739], ["H", "2i", 0.1901, 0.0824, 0.9091], ["H", "2i", 0.1963, 0.9118, 0.1196], ["H", "2i", 0.3624, 0.2711, 0.5924], ["H", "2i", 0.407, 0.0616, 0.2099], ["H", "2i", 0.3874, 0.4898, 0.657], ["H", "2i", 0.424, 0.7491, 0.5395], ["H", "2i", 0.4707, 0.3834, 0.0365], ["H", "2i", 0.4748, 0.1238, 0.9887], ["H", "2i", 0.4487, 0.3493, 0.264], ["H", "2i", 0.5154, 0.1386, 0.6154], ["C", "2i", 0.0481, 0.0146, 0.7239], ["C", "2i", 0.0586, 0.9246, 0.6329], ["C", "2i", 0.1068, 0.375, 0.2487], ["C", "2i", 0.1131, 0.5899, 0.3428], ["C", "2i", 0.1287, 0.114, 0.3505], ["C", "2i", 0.1394, 0.3087, 0.9235], ["C", "2i", 0.1438, 0.9714, 0.1999], ["C", "2i", 0.1997, 0.4693, 0.2984], ["C", "2i", 0.2277, 0.4054, 0.9672], ["C", "2i", 0.2072, 0.6808, 0.3852], ["C", "2i", 0.2275, 0.1796, 0.9315], ["C", "2i", 0.2542, 0.051, 0.2459], ["C", "2i", 0.3768, 0.2002, 0.9751], ["C", "2i", 0.3744, 0.3379, 0.0008], ["C", "2i", 0.3797, 0.4414, 0.2997], ["C", "2i", 0.3882, 0.6538, 0.3864], ["C", "2i", 0.4718, 0.5323, 0.3443], ["C", "2i", 0.5104, 0.2462, 0.5685], ["O", "2i", 0.0571, 0.6165, 0.7486], ["Br", "2i", 0.2575, 0.8073, 0.8657]], "relaxed_in": "r²SCAN+rVV10", "starting_structure": "a measured one from the Crystallography Open Database"}, "values": {"sites": {"Ti": {"Vzz_1e21_V_per_m2": -5.07, "asymmetry": 0.43, "isotope": "49Ti", "quadrupole_coupling_size_MHz": 30.3, "highest_NQR_line_MHz": 6.36}, "H1": {"Vzz_1e21_V_per_m2": 2.87, "asymmetry": 0.05, "isotope": "2H", "quadrupole_coupling_size_MHz": 0.199, "highest_NQR_line_MHz": 0.151}, "H2": {"Vzz_1e21_V_per_m2": 2.98, "asymmetry": 0.05, "isotope": "2H", "quadrupole_coupling_size_MHz": 0.206, "highest_NQR_line_MHz": 0.157}, "H3": {"Vzz_1e21_V_per_m2": 3.0, "asymmetry": 0.05, "isotope": "2H", "quadrupole_coupling_size_MHz": 0.208, "highest_NQR_line_MHz": 0.158}, "H4": {"Vzz_1e21_V_per_m2": 3.02, "asymmetry": 0.07, "isotope": "2H", "quadrupole_coupling_size_MHz": 0.209, "highest_NQR_line_MHz": 0.16}, "H5": {"Vzz_1e21_V_per_m2": 2.97, "asymmetry": 0.05, "isotope": "2H", "quadrupole_coupling_size_MHz": 0.206, "highest_NQR_line_MHz": 0.157}, "H6": {"Vzz_1e21_V_per_m2": 2.88, "asymmetry": 0.07, "isotope": "2H", "quadrupole_coupling_size_MHz": 0.199, "highest_NQR_line_MHz": 0.153}, "H7": {"Vzz_1e21_V_per_m2": 2.87, "asymmetry": 0.05, "isotope": "2H", "quadrupole_coupling_size_MHz": 0.198, "highest_NQR_line_MHz": 0.151}, "H8": {"Vzz_1e21_V_per_m2": 2.9, "asymmetry": 0.06, "isotope": "2H", "quadrupole_coupling_size_MHz": 0.2, "highest_NQR_line_MHz": 0.153}, "H9": {"Vzz_1e21_V_per_m2": 2.86, "asymmetry": 0.06, "isotope": "2H", "quadrupole_coupling_size_MHz": 0.197, "highest_NQR_line_MHz": 0.151}, "H10": {"Vzz_1e21_V_per_m2": 2.83, "asymmetry": 0.04, "isotope": "2H", "quadrupole_coupling_size_MHz": 0.196, "highest_NQR_line_MHz": 0.149}, "H11": {"Vzz_1e21_V_per_m2": 2.85, "asymmetry": 0.05, "isotope": "2H", "quadrupole_coupling_size_MHz": 0.197, "highest_NQR_line_MHz": 0.15}, "H12": {"Vzz_1e21_V_per_m2": 2.82, "asymmetry": 0.07, "isotope": "2H", "quadrupole_coupling_size_MHz": 0.195, "highest_NQR_line_MHz": 0.149}, "H13": {"Vzz_1e21_V_per_m2": 2.7, "asymmetry": 0.01, "isotope": "2H", "quadrupole_coupling_size_MHz": 0.187, "highest_NQR_line_MHz": 0.141}, "H14": {"Vzz_1e21_V_per_m2": 2.96, "asymmetry": 0.04, "isotope": "2H", "quadrupole_coupling_size_MHz": 0.205, "highest_NQR_line_MHz": 0.156}, "H15": {"Vzz_1e21_V_per_m2": 3.01, "asymmetry": 0.03, "isotope": "2H", "quadrupole_coupling_size_MHz": 0.208, "highest_NQR_line_MHz": 0.158}, "H16": {"Vzz_1e21_V_per_m2": 2.74, "asymmetry": 0.04, "isotope": "2H", "quadrupole_coupling_size_MHz": 0.189, "highest_NQR_line_MHz": 0.144}, "H17": {"Vzz_1e21_V_per_m2": 2.76, "asymmetry": 0.03, "isotope": "2H", "quadrupole_coupling_size_MHz": 0.191, "highest_NQR_line_MHz": 0.144}, "C1": {"Vzz_1e21_V_per_m2": 2.83, "asymmetry": 0.2}, "C2": {"Vzz_1e21_V_per_m2": 1.77, "asymmetry": 0.26}, "C3": {"Vzz_1e21_V_per_m2": 6.36, "asymmetry": 0.51}, "C4": {"Vzz_1e21_V_per_m2": 3.32, "asymmetry": 0.15}, "C5": {"Vzz_1e21_V_per_m2": 2.49, "asymmetry": 0.09}, "C6": {"Vzz_1e21_V_per_m2": 2.73, "asymmetry": 0.21}, "C7": {"Vzz_1e21_V_per_m2": 2.32, "asymmetry": 0.25}, "C8": {"Vzz_1e21_V_per_m2": 1.86, "asymmetry": 0.76}, "C9": {"Vzz_1e21_V_per_m2": 2.38, "asymmetry": 0.27}, "C10": {"Vzz_1e21_V_per_m2": 2.69, "asymmetry": 0.14}, "C11": {"Vzz_1e21_V_per_m2": 1.93, "asymmetry": 0.38}, "C12": {"Vzz_1e21_V_per_m2": 2.27, "asymmetry": 0.42}, "C13": {"Vzz_1e21_V_per_m2": 2.46, "asymmetry": 0.14}, "C14": {"Vzz_1e21_V_per_m2": 2.56, "asymmetry": 0.2}, "C15": {"Vzz_1e21_V_per_m2": 3.71, "asymmetry": 0.11}, "C16": {"Vzz_1e21_V_per_m2": 3.67, "asymmetry": 0.23}, "C17": {"Vzz_1e21_V_per_m2": 2.85, "asymmetry": 0.12}, "C18": {"Vzz_1e21_V_per_m2": 0.67, "asymmetry": 0.23}, "O": {"Vzz_1e21_V_per_m2": -6.92, "asymmetry": 0.11, "isotope": "17O", "quadrupole_coupling_size_MHz": 4.28, "highest_NQR_line_MHz": 1.28}, "Br": {"Vzz_1e21_V_per_m2": 23.4, "asymmetry": 0.11, "Vzz_axis": "along a (towards a neighbouring Ti)", "isotope": "79Br", "quadrupole_coupling_size_MHz": 174, "highest_NQR_line_MHz": 87.4}}}, "ground_state": {"method": "r²SCAN+rVV10", "program": "dft", "energy_above_hull_meV_per_atom": 202, "magnetic_order": "none"}, "notes_on_the_results": {"notes": ["By Löwdin's projections, Br's p orbital along the axis of Vzz holds 1.71 electrons, and the two across it 1.93 each on average. These counts move charge from anions to cations, so they compare only between sites with like neighbours, and to about 0.03 electron. In our tests such counts followed large changes of a gradient, but not always those of about 10%.", "The remaining notes are on the crystal's structure and ground state.", "Its volume ends 6% smaller than in the measured structure from which it began. The calculation leaves out thermal and zero-point expansion."]}, "run_times": {"this_property": ["r²SCAN+rVV10 single point with electric field gradients (76 atoms, 60 k-points): 41 s on 16 vCPUs (Intel Xeon).", "r²SCAN+rVV10 single point (76 atoms, 60 k-points): 62 s on 16 vCPUs (Intel Xeon).", "Together these used 27 vCPU-minutes."]}}